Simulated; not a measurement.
{"series": "CO* → C* + O* on tetragonal WSi₂(112)", "what_changes": "the layer that covers the face", "about": "These values are gathered from the members' own records, and the series may have further members that aren't given here. A pair of members is compared in the methods that have both. The methods disagree on it if two put it in opposite orders, each by more than any stated margin, and it's otherwise too close to tell if one is within that margin. Signs are counted likewise. A percentage is null where the mean size is within the margin. Agreement between methods doesn't show that they're right.", "quantities": [{"quantity": "the top above the free molecule, in eV", "methods_and_checks": ["Plane-wave PAW DFT. rev-vdW-DF2 made the structures and vibrations, from starts that learned potentials proposed, and r²SCAN+rVV10, optB88-vdW and RPBE are single points on those structures. optB88-vdW is close kin to rev-vdW-DF2, so their agreement shows little. RPBE has no dispersion, so it binds large fragments too weakly, to the slab and to each other. A star marks what is adsorbed. Energies are electronic, with no zero-point energy unless they say so. PET-MAD ran with D3 dispersion. A covered cell keeps its whole layer, and no barrier to getting through that is counted. Against 15 barriers of small molecules on Ru, Rh, Ir and NiAl, derived from measurements (three are those of functionals that match molecular beams, one of them RPBE), the mean absolute error was 0.41 eV (46% of the mean size) in rev-vdW-DF2, 0.50 (55%) in r²SCAN+rVV10, 0.35 (39%) in optB88-vdW and 0.16 (18%) in RPBE. On average rev-vdW-DF2 put the 7 from the gas 0.56 eV (77%) too low, the 5 splittings on the surface 0.29 eV (31%) too low and the 3 recombinations 0.28 eV (22%) too high. In rev-vdW-DF2, 29 differences between them of over 0.2 eV (0.87 on average) were 58% off, and 86% had the right sign. So rev-vdW-DF2 missed our pass mark (0.2 eV and 25%, with differences under 50% off and 85% right in sign). RPBE met it. Trends between faces are barely tested. No measured case had a halogen, a precursor or a large ligand, or was on Mo or a silicide. That check is of clean faces. Among spectators only two values were checked, water's binding among O on Ru and CO's barrier to burning among O on Rh (with 0.44 of a layer, against the measured 0.5), and the mean absolute error was 0.18 eV (20% of the mean size) in rev-vdW-DF2, 0.33 (37%) in r²SCAN+rVV10, 0.18 (21%) in optB88-vdW and 0.27 (30%) in RPBE. These are too few for a pass."], "members": [{"member": "none", "rev-vdW-DF2": 0.03, "r²SCAN+rVV10": -0.08, "optB88-vdW": 0.04, "RPBE": 0.73}, {"member": "CO*, 12 in the cell, or 9.6 a nm²", "note": "Its own record lists doubts. ", "r²SCAN+rVV10": 0.28, "optB88-vdW": 0.39, "RPBE": 1.76}, {"member": "Si*, 18 in the cell, or 14.5 a nm²", "note": "Its own record lists doubts.", "rev-vdW-DF2": -0.82, "r²SCAN+rVV10": -1.09, "optB88-vdW": -0.93, "RPBE": -0.15}]}]}